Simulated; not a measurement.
{"formula": "CaP3", "space_group": "P-1", "property": "phonon-limited electrical resistivity", "method": {"name": "An attempt at harmonic phonons and their coupling to the electrons by linear response in r²SCAN, without spin–orbit coupling", "program": "dft", "known_error": "In our tests it gave 0.35 to 1.6 times the measured resistivities of 37 compounds, and typically 0.85 times."}, "caution": "The crystal's structure or ground state is in some doubt; see the notes after the results.", "values": {"resistivity_300K_microohm_cm": null}, "structure": {"cell": {"a": 5.592, "b": 5.658, "c": 5.682, "alpha": 69.72, "beta": 79.83, "gamma": 75.07}, "sites": [["Ca", "2i", 0.1775, 0.1404, 0.1447], ["P", "2i", 0.0993, 0.2999, 0.5967], ["P", "2i", 0.3729, 0.675, 0.8933], ["P", "2i", 0.4936, 0.3036, 0.4994]], "relaxed_in": "r²SCAN", "starting_structure": "a calculated one from the Materials Project"}, "ground_state": {"method": "r²SCAN", "program": "dft", "energy_above_hull_meV_per_atom": 0, "magnetic_order": "none"}, "notes_on_the_results": {"notes": ["No value is given. On its mesh of k-points, and without spin–orbit coupling, r²SCAN gives it a gap of about 0.3 eV, so the linear response wasn't started. The crystal may be a semiconductor, or a semimetal whose small pockets that mesh misses.", "The remaining notes are on the crystal's structure and ground state.", "The ground state's bands, in r²SCAN, touch or overlap only slightly, and that functional can close a real gap."]}, "run_times": {"this_property": ["r²SCAN single point (8 atoms, 4×4×4 k-mesh): 7 s on 4 vCPUs (AMD EPYC).", "r²SCAN single point (8 atoms, 252 k-points): 7 s on 16 vCPUs (AMD EPYC).", "r²SCAN relaxation (8 atoms, 252 k-points, 6 steps): 12 s on 16 vCPUs (AMD EPYC).", "Together these used 5.5 vCPU-minutes."]}}